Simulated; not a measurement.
{"formula": "Sr3In2Ge4", "space_group": "C2/m", "property": "optical response and colour of a metal", "method": {"name": "r²SCAN", "program": "dft", "known_error": "In our tests on 21 metals, its reflectance near 633 nm missed the measured one by 4 percentage points in the median, but by 19 to 28 in copper, TiN and AuAl₂, and in an earlier test by 38 in VN."}, "notes": ["The spectrum is that of independent particles, without local fields or spin–orbit coupling. The free electrons' damping isn't calculated, but taken as 0.1 eV. The transitions between bands are smeared by 0.1 eV, and their lifetimes, which would smooth peaks and dips, are left out.", "A reflectance is a flat surface's at normal incidence, and the colour is that of its mirror reflection in daylight. They and ε are means over polarisations. The film is free-standing and has that mean ε, and the sunlight is AM1.5G. The sphere is far smaller than the wavelength, and a value for a range is a mean over photon energy."], "caution": "The crystal's structure or ground state is in some doubt; see the notes after the results.", "structure": {"cell": {"a": 12.951, "b": 4.301, "c": 9.3, "beta": 111.55}, "sites": [["Sr", "2a", 0, 0, 0], ["Sr", "4i", 0.3934, 0, 0.3127], ["In", "4i", 0.3002, 0, 0.6604], ["Ge", "4i", 0.0937, 0, 0.3914], ["Ge", "4i", 0.2921, 0, 0.9579]], "relaxed_in": "r²SCAN", "starting_structure": "a calculated one from the Alexandria database"}, "values": {"unscreened_plasma_energy_of_free_electrons_eV": null, "polarisation_of_plasmon_and_onset": "none, as they are those of the mean ε", "lowest_plasmon_eV": null, "interband_onset_eV": null, "reflectance_percent": {"450 nm": 52, "550 nm": 50, "633 nm": 50, "650 nm": 49}, "permittivity_at_633_nm": {"ε1": 14, "ε2": 20}, "interband_ε2": {"0.5 eV": 15, "0.75 eV": 9.8, "1 eV": 12, "1.25 eV": 16, "1.5 eV": 17, "2 eV": 21, "3 eV": 21, "5 eV": 6.3}, "colour_CIELAB": {"L*": 77, "a*": 0, "b*": -2, "C*": 2}, "sunlight_absorbed_by_an_opaque_piece_percent": 51, "daylight_through_a_10_nm_film_percent": 20, "width_of_hyperbolic_range_eV": 0.0, "absorption_of_a_small_sphere_in_water_um2_per_um3": {"400 to 700 nm": 9.8, "700 to 1350 nm": 2.8}, "mean_interband_ε2_from_800_to_2500_nm": 13}, "ground_state": {"method": "r²SCAN", "program": "dft", "energy_above_hull_meV_per_atom": 36, "magnetic_order": "none"}, "notes_on_the_results": {"notes": ["In this method it is a semimetal, whose few free carriers depend on how the Fermi level is smeared. Their plasma energy comes out about 1.2 eV (1.5 at 26° from c, 1.1 along b and 0.7 at 48° from a), which is too rough to count as a value, and the plasmon gets none either.", "Up to 8 eV, the mean ε₂ of the transitions between bands has a local peak of 23 at 2.6 eV. It is already over 1 at 0.3 eV, the lowest energy that is looked at, so no onset is given.", "At 633 nm, depending on the polarisation, the reflectance runs from 48 to 54%, a contrast of 6 points.", "The absorption of a small sphere of it in water has no strong, clear peak between 0.5 and 5 eV, but rises to 81 μm² per μm³ by 5 eV. The sphere's plasmon needs ε₁ near −3.5 and a small ε₂.", "From 2.82 eV to 3.16 eV, ε₁ is negative for one polarisation and positive for another. But to count as hyperbolic it has to be larger in size than ε₂ in both, and no such range is 0.05 eV wide. Within that stretch it comes nearest at 2.98 eV, where ε is −4.4 + 26i along b and 3.5 + 20i at 39° from a.", "The remaining notes are on the crystal's structure and ground state.", "The ground state's bands, in r²SCAN, touch or overlap only slightly, and that functional can close a real gap."]}, "run_times": {"this_property": ["r²SCAN single point with independent-particle optics (9 atoms, 240 k-points, 120-point k-mesh for the optics, 139 bands, k·p interpolation between the k-points): 2.2 min on 4 vCPUs (AMD EPYC)."]}}